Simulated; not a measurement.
{"formula": "Hg3GaAsSCl4", "space_group": "P6_3mc", "property": "Bader charges", "method": {"name": "r²SCAN+rVV10, with Bader's analysis of the density", "program": "our DFT code", "known_error": "In our tests on over 100 crystals, our DFT code's and VASP's mean charges of an element differed by 0.01 e in the median, and by about 0.3 e at most, in perchlorates, where our DFT code's match a calculation with all the electrons."}, "notes": ["A Bader charge is not an oxidation state: in a salt it's usually smaller, and in an alloy it also counts how the atoms share the space.", "Our own script averages the atoms' charges, and gives any maximum of the density on a bond between two like atoms of a non-metal or metalloid to those atoms.", "The values leave out spin–orbit coupling.", "The remaining notes are on the crystal's structure and ground state.", "The gap in r²SCAN+rVV10 is typically 20 to 30% too narrow, by our tests."], "structure": {"cell": {"a": 7.216, "c": 11.918}, "sites": [["Hg", "6c", 0.4983, 0.5017, 0], ["Ga", "2a", 0, 0, 0.1968], ["As", "2b", "1/3", "2/3", 0.8848], ["S", "2b", "1/3", "2/3", 0.6009], ["Cl", "2a", 0, 0, 0.0111], ["Cl", "6c", 0.1671, 0.8329, 0.2489]], "relaxed_in": "r²SCAN+rVV10", "starting_structure": "a calculated one from the Materials Project"}, "values": {"mean_charges_e": {"Hg": 0.36, "Ga": 1.64, "As": 0.21, "S": -0.47, "Cl": -0.62}, "mean_basin_volumes_Å3": {"Hg": 27.8, "Ga": 10.6, "As": 26.3, "S": 25.9, "Cl": 30.7}}, "ground_state": {"method": "r²SCAN+rVV10", "program": "our DFT code", "energy_above_hull_meV_per_atom": 0, "magnetic_order": "none"}, "notes_on_the_results": {"notes": ["The remaining notes are on the crystal's structure and ground state.", "The crystal's relaxation began in space group P3m1 with 20 atoms in the primitive cell, and ended within 0.03 Å of the higher symmetry of space group P6_3mc."]}, "run_times": {"this_property": ["Our DFT code, r²SCAN+rVV10 single point with Bader charges (20 atoms, 100 k-points): 78 s on 4 vCPUs (Intel Xeon)."]}}